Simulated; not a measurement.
{"formula": "CaMgHgCl6", "space_group": "P-31c", "property": "electric field gradients and quadrupole couplings", "method": {"name": "r²SCAN+rVV10", "program": "dft", "known_error": "These runs use's own PAW data, which differ from the ground state's."}, "notes": ["The gradients are for atoms at rest. Vzz is the tensor's principal value of largest size. A coupling is the size of eQVzz/h, for the isotope's tabulated quadrupole moment Q (Stone, IAEA, INDC(NDS)-0833, 2021).", "Spin–orbit coupling is left out, which can move the gradients at and beside Hg. In our tests it moved some heavy elements' by next to nothing, and Bi's in Bi₂Se₃ by over half.", "We haven't compared a gradient at Hg with measurement, so the known error doesn't cover it.", "The remaining notes are on the crystal's structure and ground state.", "The gap of a halide in r²SCAN+rVV10 is typically 25 to 35% too narrow, by our tests."], "values": {"sites": {"Ca": {"Vzz_1e21_V_per_m2": 0.034, "asymmetry": 0.0, "isotope": "43Ca", "quadrupole_coupling_size_MHz": 0.034, "highest_NQR_line_MHz": 0.007}, "Mg": {"Vzz_1e21_V_per_m2": -0.037, "asymmetry": 0.0, "isotope": "25Mg", "quadrupole_coupling_size_MHz": 0.179, "highest_NQR_line_MHz": 0.054}, "Hg": {"Vzz_1e21_V_per_m2": 3.0, "asymmetry": 0.0, "Vzz_axis": "along c", "isotope": "201Hg", "quadrupole_coupling_size_MHz": 28.0, "highest_NQR_line_MHz": 14.0}, "Cl": {"Vzz_1e21_V_per_m2": -8.87, "asymmetry": 0.56, "isotope": "35Cl", "quadrupole_coupling_size_MHz": 17.5, "highest_NQR_line_MHz": 9.2}}}, "structure": {"cell": {"a": 6.551, "c": 11.905}, "sites": [["Ca", "2b", 0, 0, 0], ["Mg", "2c", "1/3", "2/3", 0.25], ["Hg", "2d", "2/3", "1/3", 0.25], ["Cl", "12i", 0.0198, 0.3574, 0.1284]], "relaxed_in": "r²SCAN+rVV10", "starting_structure": "a calculated one from the Alexandria database"}, "ground_state": {"method": "r²SCAN+rVV10", "program": "dft", "energy_above_hull_meV_per_atom": 29, "magnetic_order": "none"}, "run_times": {"this_property": ["r²SCAN+rVV10 single point with electric field gradients (18 atoms, 144 k-points): 61 s on 4 vCPUs (Intel Xeon)."]}}